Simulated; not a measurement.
{"formula": "Ti3CoNi2", "space_group": "P4/mmm", "property": "magnetocrystalline anisotropy and orbital moments", "method": {"name": "r²SCAN with spin–orbit coupling, in the projected form, by second variation, summed by tetrahedra", "program": "dft", "known_error": "On 20 ferromagnetic metals in our tests, given their measured structures and orders, it had the measured easy direction for 16 and the anisotropy constant within a factor of two for 10, but another order can reverse its sign. r²SCAN has no unique form for spins that can tilt. On 60 random magnets with small cells, in the DFT code but with smearing, older PAW data and coarser k-meshes, the spin–orbit part in its multicollinear form, which we trust less, differed from the projected form's by a median of 21%, and had the other sign for 6. In the projected form, second variation came within 10% of self-consistent runs for 56 of the 58 of those that had both."}, "notes": ["The anisotropy is for 0 K, and includes the dipolar energy. We haven't tested the orbital moments against measurements.", "An element's sites are numbered as they come in the structure.", "The remaining notes are on the crystal's structure and ground state.", "r²SCAN puts the magnetic metals Cr, Fe and Co too low in energy beside many of their compounds, so one that has been made can seem unstable, most of all where that element is among its competing phases.", "r²SCAN can give a metal moments that are too large, or that the real one lacks, and can choose the wrong order."], "structure": {"cell": {"a": 2.955, "c": 9.209}, "sites": [["Ti", "1a", 0, 0, 0], ["Ti", "2g", 0, 0, 0.3357], ["Co", "1d", 0.5, 0.5, 0.5], ["Ni", "2h", 0.5, 0.5, 0.1824]], "relaxed_in": "r²SCAN", "starting_structure": "a calculated one from the Alexandria database"}, "values": {"anisotropy_constant_MJ_per_m3": -0.019, "anisotropy_energy_meV_per_magnetic_atom": -0.0093, "easy_plane_at_right_angles_to": "c", "direction_is_clear_of_the_k_point_error": true, "orbital_moments_μB": {"spins along c": {"Ti1": -0.009, "Ti2": -0.005, "Co": 0.042, "Ni": 0.009}, "spins along a": {"Ti1": -0.005, "Ti2": -0.004, "Co": 0.043, "Ni": 0.005}}}, "ground_state": {"method": "r²SCAN", "program": "dft", "energy_above_hull_meV_per_atom": 47, "magnetic_order": "ferrimagnetic"}, "notes_on_the_results": {"notes": ["Spin–orbit coupling is added to the collinear state by second variation. In r²SCAN the spin moments within atomic spheres are Ti1 0.62, Ti2 0.15, Co −1.41, Ni 0.15 μB. The magnetic atoms are taken to be those of Co.", "The spins lie in the plane at right angles to c. Along c they cost 0.0093 meV per magnetic atom more, so K = −0.0185 MJ/m³, to within about 0.0057 from the k-points and how they are summed.", "In meV per magnetic atom, the energy along a less that along c is made of +0.0208 from spin–orbit coupling in second variation with smearing, +0.0006 from removing the smearing and −0.0307 from the dipolar fields between the atoms (without a sample's shape). Half the change in each element's spin–orbit energy is Ti +0.0269, Co −0.0123, Ni +0.0054. That splits what two elements cause together equally between them, and would add up to the first part if second order were exact.", "Orbital moments are means over a site's atoms, projected on orthogonalised (Löwdin) atomic orbitals, in second variation, and positive where parallel to the atom's spin.", "The dipolar part is summed over the spin density of the run without spin–orbit coupling. It leaves out each atom's field on itself, taking an atom to be all the points that lie nearest to it. With touching spheres as the atoms, it would be −0.0306 meV per magnetic atom, in place of −0.0307.", "In its projected form, r²SCAN sees the spin density only along the direction that is being tested, so a tilt of the spins away from that direction has no exchange field.", "The finest k-mesh has 3,888 points. The directions' energies are summed on it by tetrahedra, which have no smearing but converge more slowly with the k-mesh. The density, the spin and orbital moments and the elements' shares have a Gaussian smearing of 0.1 eV. The PAW data and the cutoff, of 561 eV, are the defaults of the DFT code."]}, "run_times": {"this_property": ["r²SCAN single point (6 atoms, 486 k-points, spin-polarised): 32 s on 4 vCPUs (Intel Xeon).", "NumPy and SciPy, dipolar sum over the spin density: 5 s on 4 vCPUs (Intel Xeon).", "r²SCAN single point with force-theorem magnetic anisotropy, continued from the converged state (6 atoms, 486 k-points, 3,888-point k-mesh for the non-self-consistent bands, spin-polarised): 4.8 min on 4 vCPUs (Intel Xeon).", "Together these used 21 vCPU-minutes."]}}